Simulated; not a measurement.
{"material": "amorphous In₄₇Sn₂₈Al₁₈Zn₇ oxide", "family": "amorphous oxide semiconductors", "design": {"base": "In", "second": "Sn", "second_percent": 28, "third": "Al", "third_percent": 18, "fourth": "Zn", "fourth_percent": 7}, "nominal_atomic_percent": {"Al": 6.91, "In": 18.04, "O": 61.61, "Sn": 10.75, "Zn": 2.69}, "method": "One cell of this glass, which learned potentials quenched from the melt and DFT then relaxed. One cell's values scatter about the glass's. Springs kept the hot anions from pairing. So fast a quench leaves more disorder than a real glass has, and the composition may really crystallise or unmix. VASP then calculated the cells in r²SCAN+rVV10 at one k-point, without spin. A cell counts as relaxed if no force is over 0.15 eV/Å. A learned potential proposes how the ions follow a strain or a field, and directions in which it slides are pinned. That can leave one cell's modulus a fifth too high. The moduli are Voigt's averages, an upper bound. Neighbours are counted within 1.32 times the cation's usual distance to its three nearest anions, and their means are over the cations. The mean bond length averages each kind of bond's median. The formation energy is from the elements' crystals and molecules, whose runs had their own cutoff and k-meshes, with no correction. The electrons' responses are plain r²SCAN's. The spectrum is of independent electrons on a finer mesh, with the empty bands raised by HSE06's shift. Tauc's line is fitted where α is 30,000 to 200,000 per cm, and no gap is given where it ends well below the cells' lowest transitions. The index is at 633 nm, from ε∞ in a finite field, with that spectrum's dispersion.", "check_against_measurements": {"summary": "Against measurements on dense films and bulk glasses of oxides and oxynitrides, this method's mean error, and its root-mean-square error in a change, were: density 1% low and 5% (45 cases); Young's modulus 18% low and 21% (29 cases); index 1% high and 3% (34 cases); dielectric constant κ 3% low and 37% (76 cases); Tauc gap 13% low and 23% (31 cases, and 1 with no value). Over amorphous materials of all sorts, they were 1% high and 2% for 50 bond lengths, and 1% high and 13% for 53 coordination numbers. No formation energy or thermal conductivity was compared.", "properties": {"density": {"bar": "met", "least_change_taken_as_resolved": "12%"}, "Young's modulus": {"bar": "missed, with an error in a change of 21% (23% among films), against a bar of 11% and 64% for predicting no change", "least_change_taken_as_resolved": "26%"}, "refractive index": {"bar": "missed, with an error in a change of 4.1% among films, against a bar of 3.5% and 19% for predicting no change", "least_change_taken_as_resolved": "7%"}, "dielectric constant κ": {"bar": "missed, with an error in a change of 37% (45% among films), against a bar of 15% and 90% for predicting no change", "least_change_taken_as_resolved": "57%"}, "mean bond length": {"bar": "missed, with an error in a change of 2.7% among films, against a bar of 2% and 22% for predicting no change", "least_change_taken_as_resolved": "4%"}, "mean coordination number": {"bar": "missed, with an error in a change of 13% (15% among films), against a bar of 10% and 69% for predicting no change", "least_change_taken_as_resolved": "17%"}}}, "atoms_in_the_cell": {"Al": 7, "In": 19, "O": 63, "Sn": 11, "Zn": 2}, "density_g_per_cm3": 6.203, "youngs_modulus_gpa": 127.859, "mean_coordination": 5.487, "mean_bond_length_angstrom": 2.075, "formation_energy_ev_per_atom": -1.998, "bulk_modulus_gpa": 117.896, "shear_modulus_gpa": 48.459, "failures": [], "structure_from_the_learned_potential": {"cubic_cell_side_angstrom": 10.892, "positions_angstrom": {"Al": [[0.933, 10.122, 8.762], [7.829, 2.601, 0.664], [6.944, 8.449, 9.479], [9.25, 10.322, 8.359], [6.043, 9.783, 4.442], [10.242, 0.38, 0.413], [9.839, 4.664, 1.277]], "In": [[0.272, 0.059, 5.875], [9.307, 8.031, 6.711], [3.672, 8.973, 8.849], [1.838, 8.234, 1.199], [5.659, 0.631, 6.716], [10.609, 2.793, 3.351], [4.295, 6.612, 3.193], [1.926, 0.654, 2.177], [4.701, 2.567, 1.229], [8.481, 5.597, 9.023], [6.213, 3.6, 3.743], [7.551, 10.217, 1.182], [6.565, 5.495, 0.554], [0.136, 6.166, 3.934], [3.294, 2.953, 4.534], [0.443, 3.636, 6.861], [2.775, 9.048, 5.013], [4.01, 4.637, 9.044], [9.545, 7.541, 0.994]], "O": [[10.333, 10.462, 9.741], [6.065, 9.94, 2.66], [10.021, 6.966, 8.451], [10.721, 2.631, 8.69], [8.994, 4.078, 7.535], [5.989, 9.726, 10.565], [7.86, 3.646, 10.019], [8.811, 5.71, 0.225], [6.751, 6.678, 9.737], [4.813, 2.076, 3.293], [9.301, 0.086, 1.916], [4.157, 2.033, 6.302], [6.436, 1.366, 0.632], [6.671, 8.168, 4.964], [2.705, 3.043, 8.675], [6.701, 3.708, 1.714], [4.422, 0.142, 8.466], [5.075, 4.221, 10.694], [3.5, 8.73, 2.836], [1.318, 10.285, 4.047], [2.607, 6.39, 2.044], [2.08, 4.378, 5.435], [9.187, 3.11, 1.789], [1.511, 7.247, 5.128], [0.528, 1.611, 0.821], [0.238, 4.259, 10.809], [0.153, 7.884, 2.648], [0.51, 6.881, 0.194], [4.564, 10.037, 5.354], [9.119, 5.88, 2.632], [10.025, 1.065, 4.337], [7.584, 3.009, 5.2], [0.442, 4.699, 2.418], [7.562, 6.289, 7.088], [3.698, 0.505, 1.124], [3.683, 8.462, 0.09], [9.255, 6.657, 5.124], [1.793, 0.705, 9.288], [4.364, 4.618, 3.653], [2.655, 7.481, 7.738], [4.149, 7.176, 5.29], [5.534, 8.336, 8.094], [6.977, 0.115, 5.245], [1.299, 1.808, 6.365], [2.696, 3.209, 0.648], [10.245, 4.174, 5.026], [1.723, 2.245, 3.397], [6.158, 6.83, 2.192], [1.605, 8.774, 9.607], [6.785, 1.547, 8.294], [8.809, 1.331, 10.57], [2.603, 5.808, 10.035], [4.535, 5.437, 7.203], [6.845, 5.496, 4.626], [9.163, 0.885, 7.318], [9.754, 9.446, 5.133], [8.3, 8.746, 10.765], [7.999, 9.144, 8.136], [2.168, 10.232, 7.084], [10.643, 9.582, 7.504], [1.213, 5.369, 7.658], [0.674, 10.028, 1.373], [8.503, 8.623, 2.635]], "Sn": [[8.397, 4.792, 5.753], [4.601, 9.643, 1.347], [1.247, 2.557, 10.109], [10.288, 9.711, 3.231], [8.672, 2.33, 8.71], [1.848, 5.031, 0.883], [2.663, 6.047, 6.328], [7.716, 7.022, 3.576], [5.762, 7.028, 6.569], [2.827, 1.261, 7.611], [1.093, 6.85, 9.055]], "Zn": [[8.449, 1.26, 5.391], [5.873, 0.706, 9.76]]}}, "structure_relaxed_by_dft": {"cubic_cell_side_angstrom": 10.883, "positions_angstrom": {"Al": [[0.942, 10.109, 8.751], [7.82, 2.592, 0.671], [6.93, 8.443, 9.467], [9.244, 10.308, 8.365], [6.036, 9.773, 4.442], [10.235, 0.375, 0.418], [9.826, 4.662, 1.273]], "In": [[0.265, 0.063, 5.875], [9.296, 8.026, 6.697], [3.677, 8.968, 8.846], [1.831, 8.229, 1.192], [5.666, 0.645, 6.708], [10.603, 2.788, 3.343], [4.287, 6.615, 3.187], [1.931, 0.649, 2.18], [4.689, 2.563, 1.232], [8.475, 5.596, 9.016], [6.197, 3.591, 3.747], [7.541, 10.218, 1.182], [6.558, 5.482, 0.558], [0.146, 6.156, 3.936], [3.285, 2.953, 4.533], [0.444, 3.636, 6.854], [2.771, 9.049, 5.021], [4.015, 4.639, 9.035], [9.533, 7.542, 0.979]], "O": [[10.336, 10.451, 9.738], [6.057, 9.923, 2.661], [10.014, 6.951, 8.424], [10.712, 2.631, 8.682], [8.984, 4.077, 7.531], [5.976, 9.708, 10.55], [7.851, 3.642, 10.017], [8.799, 5.709, 0.222], [6.738, 6.673, 9.732], [4.8, 2.058, 3.292], [9.296, 0.085, 1.922], [4.157, 2.039, 6.294], [6.428, 1.356, 0.643], [6.669, 8.16, 4.962], [2.7, 3.05, 8.664], [6.699, 3.7, 1.722], [4.424, 0.146, 8.458], [5.066, 4.208, 10.692], [3.486, 8.738, 2.834], [1.315, 10.278, 4.051], [2.605, 6.388, 2.036], [2.063, 4.388, 5.409], [9.181, 3.098, 1.779], [1.516, 7.247, 5.122], [0.533, 1.607, 0.824], [0.233, 4.255, 10.793], [0.155, 7.87, 2.648], [0.504, 6.87, 0.186], [4.563, 10.029, 5.367], [9.106, 5.865, 2.629], [10.018, 1.07, 4.339], [7.552, 3.007, 5.226], [0.441, 4.696, 2.412], [7.552, 6.275, 7.083], [3.695, 0.506, 1.109], [3.684, 8.442, 0.09], [9.255, 6.647, 5.119], [1.797, 0.704, 9.288], [4.351, 4.619, 3.647], [2.662, 7.482, 7.724], [4.153, 7.174, 5.278], [5.533, 8.331, 8.086], [6.979, 0.11, 5.239], [1.304, 1.81, 6.361], [2.693, 3.206, 0.646], [10.227, 4.16, 5.02], [1.723, 2.243, 3.394], [6.15, 6.832, 2.185], [1.605, 8.761, 9.606], [6.785, 1.553, 8.285], [8.795, 1.319, 10.56], [2.6, 5.802, 10.022], [4.539, 5.432, 7.192], [6.84, 5.487, 4.611], [9.164, 0.877, 7.318], [9.743, 9.427, 5.123], [8.291, 8.751, 10.746], [7.992, 9.13, 8.127], [2.156, 10.225, 7.093], [10.632, 9.567, 7.499], [1.216, 5.368, 7.649], [0.667, 10.017, 1.371], [8.491, 8.618, 2.63]], "Sn": [[8.389, 4.789, 5.746], [4.596, 9.633, 1.343], [1.248, 2.553, 10.101], [10.284, 9.694, 3.226], [8.667, 2.335, 8.7], [1.843, 5.028, 0.879], [2.669, 6.043, 6.315], [7.711, 7.015, 3.567], [5.759, 7.028, 6.561], [2.83, 1.266, 7.608], [1.093, 6.844, 9.041]], "Zn": [[8.44, 1.269, 5.386], [5.872, 0.707, 9.751]]}}, "run_times": ["melt and quench on the learned potential PET-MAD-S 1.6 (with VASP's single points, to correct its pressure), 6 runs (99 to 104 atoms): 2,856 to 4,409 s each on 16 vCPUs (AMD EPYC, Intel Xeon).", "r²SCAN+rVV10 relaxation in VASP, 6 runs (99 to 104 atoms): 978 to 4,735 s each on 16 vCPUs (AMD EPYC).", "r²SCAN response to a field in VASP, 4 runs (99 to 104 atoms): 1,390 to 2,797 s each on 16 vCPUs (AMD EPYC, Intel Xeon).", "r²SCAN+rVV10 force constants in VASP, 4 runs (99 to 104 atoms): 1,415 to 2,017 s each on 16 vCPUs (AMD EPYC, Intel Xeon).", "r²SCAN+rVV10 elastic constants in VASP, 6 runs (99 to 104 atoms): 2,234 to 4,366 s each on 16 vCPUs (AMD EPYC, Intel Xeon).", "HSE06 levels in VASP, 4 runs (99 to 104 atoms): 311 to 611 s each on 16 vCPUs (AMD EPYC).", "r²SCAN optical spectrum in VASP, 4 runs (99 to 104 atoms): 1,412 to 1,972 s each on 16 vCPUs (AMD EPYC, Intel Xeon)."]}